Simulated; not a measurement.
{"formula": "BaFe2Se4", "space_group": "I4/m", "property": "refractive index and optical absorption", "method": {"name": "r²SCAN by independent particles, moved to HSE06's gap, without excitons, local fields, phonons or spin–orbit coupling", "program": "dft", "known_error": "We have no test on magnets, and in our tests on 54 other crystals with direct gaps over 1.2 eV, it missed the refractive index measured below the gap by 3% on average."}, "notes": ["In a magnet one shift for all transitions is crude, and those within an ion's own shell, which colour many such crystals, are missing.", "HSE06 can open a false gap in a magnetic chalcogenide, pnictide or intermetallic compound of V, Cr, Fe, Co or Ni that is really a metal, or make a real gap far too wide: in one of our tests three times the measured one.", "The onsets share the error of HSE06's gap. In our tests on 44 magnetic insulators of 3d metals, HSE06 missed the measured gap, mostly an edge of absorption, by 0.7 eV on average, and was usually too wide.", "Coordinates of k are in the reciprocal axes of the conventional cell.", "The remaining notes are on the crystal's structure and ground state.", "A real form can lie above another if it is made at high pressure or temperature. DFT can also misrank two forms, as r²SCAN puts rutile above anatase, and hcp Co above bcc.", "r²SCAN can choose the wrong magnetic order, or give one to a crystal that really has none."], "caution": "Some of these results are doubtful; see the notes after them.", "values": {"refractive_index_at_long_wavelengths": 2.8, "electronic_permittivity": 7.86, "refractive_index_at_589_nm": 3.5, "refractive_index_at_589_nm_by_polarisation": {"across c": 3.35, "along c": 3.77}, "birefringence_at_long_wavelengths": 0.254, "birefringence_at_589_nm": 0.411, "abbe_number": null, "onset_of_direct_absorption_at_1_per_μm_eV": 2.26, "onset_above_band_gap_eV": 0.37, "onset_of_direct_absorption_at_10_per_μm_eV": 2.3, "direct_absorption_at_589_nm_per_μm": 0, "efficiency_of_an_ideal_solar_cell_0.5_μm_thick_by_direct_absorption_percent": 13.9}, "structure": {"cell": {"a": 8.093, "c": 5.578}, "sites": [["Ba", "2a", 0, 0, 0], ["Fe", "4d", 0, 0.5, 0.25], ["Se", "8h", 0.1985, 0.3759, 0]], "relaxed_in": "r²SCAN", "starting_structure": "a calculated one from the Materials Project"}, "ground_state": {"method": "r²SCAN", "program": "dft", "energy_above_hull_meV_per_atom": 14, "magnetic_order": "antiferromagnetic"}, "notes_on_the_results": {"notes": ["Every transition is moved up by 0.91 eV, which makes the least direct gap 2.26 eV, as in HSE06. The band gap in HSE06 is 1.88 eV, and without phonons nothing is absorbed between the two.", "The transition across r²SCAN's least direct gap, at the zone-boundary point k = (0.5, 0, 0.5), is weak: its Kane energy 2|p|²/m is 0.39 eV, as a mean over polarisations (0.30 across c and 0.58 along c). The first transition at that point whose mean Kane energy is 1 eV or more lies 2.70 eV higher. But absorption is strong just above that gap, so the transition across the least direct gap doesn't describe the edge.", "Up to 9 eV, the mean ε₂, smoothed, has peaks of 12 at 2.9 eV, 5.1 at 5.4 eV and 5.5 at 7.7 eV.", "The mean index rises by 0.6172 from 656 to 486 nm, for an Abbe number of 4.1, which doesn't count, since the crystal absorbs at or near those wavelengths.", "Sunlight (AM1.5G) offers 17.4 mA/cm² above the band gap of 1.88 eV, of which a film 500 nm thick on a mirror, with no reflection at its front, absorbs 9.6. With only the radiative loss of a perfect absorber with that gap, a film's efficiency would be 13.9%. That counts only direct absorption. With so indirect a gap a real film also absorbs with a phonon's help, as silicon does, and could be far more efficient.", "The remaining notes are on the crystal's structure and ground state.", "The crystal lies 14 meV per atom above another structure of this formula, one from our own calculations in space group Cccm.", "Without a U, the gap in r²SCAN of a compound with moments on an open d shell can be several times too narrow."]}, "run_times": {"this_property": ["HSE06 single point with band energies (7 atoms, 45 k-points, bands at 5 k-points, spin-polarised): 2.1 min on 16 vCPUs (AMD EPYC).", "r²SCAN single point with independent-particle optics, 2 runs (7 atoms, 256 k-points, spin-polarised): 65 s (1 k-point for the optics, 27 empty bands) and 7.6 min (49 empty bands) on 4 vCPUs (AMD EPYC).", "Together these used 69 vCPU-minutes."]}}